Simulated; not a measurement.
{"property": "migration barrier of a dopant or an impurity", "host": "SiC", "host_structure": "4H", "guest": "Ru", "defect": "interstitial Ru", "charge": 0, "unpaired_electrons": 0, "choice_of_charge": "A rough first look in r²SCAN tried the charges +4, +3, +2, +1 and 0, and set aside +4 and +3, for which it had no lowest form that held its carriers. This one was taken as the lowest of the rest over part of the gap. It needn't be the stable one at a given Fermi level.", "definition": "The highest point of the lowest path that was found on which the guest can travel without end in at least one direction, counted from the defect's lowest form (a form is a relaxed local minimum), at a fixed charge and spin. As for diffusion in equilibrium, the path needn't pass through that form, though a guest that starts there has to get out of it first. The guest may take a host atom's site while that atom stays beside it (within 3.3 Å for the lowest form, unless the path has a lower one, and about 4.7 Å on the way, or 0.3 Å more in the larger cell). It leaves out the energy to form the defect, and any trapping at others.", "method": "Plane-wave PAW DFT in our DFT code, on the host's r²SCAN lattice, with the supercell fixed and all atoms free. Forms were relaxed from many starts and joined by climbing-image elastic bands, in r²SCAN at 420 eV, in 96 sites with one mean-value k-point. The search then went on from its low forms and hops in 400 sites with one mean-value k-point. In all it took 256 relaxations and 288 bands in r²SCAN. r²SCAN's barrier is from single points on the deciding structures, at 520 eV with 2×2×2 k-points. HSE06's adds to each of those the change from r²SCAN to HSE06 in the 96-site cell, where both relaxed the forms and the bands. HSE06 had no search of its own. The barrier has no spin polarisation. Single points at 420 eV, with the searches' k-points, then tested the lowest form and the highest saddle against r²SCAN's triplet and, if that lay under 2.5 eV above, against a start with opposite spins. Warnings about magnetism can come from those. There is no zero-point, thermal, spin–orbit or added dispersion term.", "known_errors": "Against measured barriers of interstitials, r²SCAN missed 13 in covalent semiconductors, mostly silicon, by 0.11 eV on average (at worst 0.75 too low); 5 of H, Li and He in TiO₂, SnO₂ and In₂O₃ by 0.42 eV on average (at worst 1.15 too low); and 10 loosely measured ones, most in nitrides, by 0.43 eV on average (at worst 1.15 too low). HSE06 did about as well. None was of a halogen or in HfO₂, ZrO₂ or Al₂O₃, and a measured barrier can include trapping or be along a harder direction. The search can miss a lower form or path. A second one, with other random starts and twice the effort, moved 3 of 97 barriers by over 0.1 eV. VASP, on the same structures, came within 0.02 eV of 18 r²SCAN barriers of closed-shell defects in hosts with a gap, on average, and 0.11 at worst.", "migration_barrier_eV": {"r2SCAN": 1.57, "HSE06": 1.7}, "r2SCAN_barrier_is_for_travel": "within the (0 0 1) plane", "directions": {"about": "These are r²SCAN's as relaxed, and those by extent count from form A. Directions and planes are in the conventional cell, and stand for their equivalents, which together may span more dimensions than one path does. All but the lowest had a lighter search, and so are upper bounds.", "r2SCAN_barriers_by_extent_of_travel_eV": {"within the (0 0 1) plane": 1.57, "in all three dimensions": 2.65}}, "path": {"about": "Structures and energies here are r²SCAN's as relaxed, before the final single points, and energies count from form A. A letter stands for all of a form's copies by symmetry, and a hop may be taken either way. Up to five of the lowest forms are listed, with those on the path. Other atoms than those named may lie well off their sites.", "forms": {"A": {"r2SCAN_energy_eV": 0.0, "is": "Ru between the sites. Nearest to the guest are 1 C at 1.87 Å, 3 C at 2.16 to 2.29 Å and 3 Si at 2.17 to 2.32 Å."}, "B": {"r2SCAN_energy_eV": 0.08, "is": "Ru between the sites. Nearest to the guest are 1 C at 1.87 Å, 3 C at 2.16 to 2.28 Å and 3 Si at 2.17 to 2.30 Å."}, "C": {"r2SCAN_energy_eV": 0.09, "is": "Ru between the sites. Nearest to the guest are 1 C at 1.83 Å, 2 C at 2.14 Å and 2 Si at 2.16 Å."}, "D": {"r2SCAN_energy_eV": 0.16, "is": "Ru between the sites. Nearest to the guest are 6 C at 2.10 to 2.42 Å, 3 Si at 2.19 to 2.24 Å and 2 Si at 2.59 Å."}, "E": {"r2SCAN_energy_eV": 0.22, "is": "Ru between the sites. Nearest to the guest are 1 C at 1.88 Å, 3 C at 2.13 to 2.28 Å and 3 Si at 2.18 to 2.35 Å."}, "F": {"r2SCAN_energy_eV": 0.42, "is": "Ru between the sites. Nearest to the guest are 4 C at 2.07 to 2.33 Å and 6 Si at 2.17 to 2.51 Å."}, "G": {"r2SCAN_energy_eV": 0.45, "is": "Ru between the sites. Nearest to the guest are 5 C at 2.08 to 2.34 Å, 5 Si at 2.16 to 2.32 Å and 1 Si at 2.57 Å."}, "H": {"r2SCAN_energy_eV": 0.71, "is": "Ru between the sites. Nearest to the guest are 1 C at 1.84 Å, 4 Si at 2.13 to 2.30 Å and 2 C at 2.21 Å."}}, "hops": [{"hop": 1, "between": ["C", "F"], "largest_moves": "Ru by 0.5 Å and C by 0.5 Å", "r2SCAN_energies_along_it_eV": [0.09, 0.34, 0.51, 0.41, 0.42]}, {"hop": 2, "between": ["G", "F"], "largest_moves": "C by 0.5 Å", "r2SCAN_energies_along_it_eV": [0.45, 0.48, 0.51, 0.46, 0.41]}, {"hop": 3, "between": ["G", "H"], "largest_moves": "Ru by 1.6 Å", "r2SCAN_energies_along_it_eV": [0.45, 0.5, 0.48, 0.91, 1.57, 0.94, 0.72], "is_the_highest": true, "its_moments_or_occupations_change_on_the_way": true}, {"hop": 4, "between": ["H", "H"], "largest_moves": "C by 0.9 Å", "r2SCAN_energies_along_it_eV": [0.71, 0.9, 1.21, 0.9, 0.72]}], "a_sequence_of_hops_that_repeats": [1, 2, 3, 4, 3, 2, 1], "at_the_highest_saddle": "Nearest to the guest are 3 C at 1.94 to 2.20 Å and 3 Si at 2.13 to 2.26 Å.", "r2SCAN_top_of_the_lowest_path_found_that_passes_through_A_as_relaxed_eV": 1.85}, "other_spins_with_energies_over_this_lowest_form": [{"unpaired_electrons": 2, "lowest_form_eV": {"r2SCAN_in_the_smaller_cell": 0.28}, "top_of_its_path_eV": {"r2SCAN_in_the_smaller_cell": 1.77}}], "r2SCAN_as_relaxed_by_sites_in_the_supercell_eV": {"96": 1.59, "400": 1.57, "96, for the larger cell's form and saddle": 1.57}, "structures": {"about": "The cells are the host's r²SCAN ones. The atoms are those within 4.5 Å of the guest, in Å from it, as r²SCAN relaxed them. The saddle needn't lie beside the lowest form.", "space_group": "P6_3mc (186)", "conventional_cell_ang": [[3.078, 0.0, 0.0], [-1.539, 2.665, 0.0], [0.0, 0.0, 10.077]], "supercell_ang": [[15.388, 0.0, 0.0], [-7.694, 13.326, 0.0], [0.0, 0.0, 20.153]], "lowest_form": ["Ru 0.00 0.00 0.00", "C -1.62 0.93 0.08", "C 2.00 0.71 0.39", "C 0.38 -2.09 0.39", "Si 0.51 1.74 1.19", "Si -1.26 -1.32 1.18", "C 0.32 -0.19 -2.26", "Si -1.35 0.78 -1.72", "Si 1.91 -1.11 1.09", "Si 1.89 0.72 -1.56", "Si 0.31 -2.00 -1.56", "C 0.33 1.64 3.01", "C -1.25 -1.11 3.01", "C 0.33 3.42 0.40", "C -2.80 -2.00 0.40", "Si -2.90 1.67 1.04", "C -1.24 2.56 -2.22", "C -2.83 -0.21 -2.22", "C 1.85 -1.07 2.95", "Si 0.31 3.36 -1.51", "Si -2.76 -1.95 -1.51", "C 1.85 2.50 -2.14", "C -1.24 -2.86 -2.14", "Si -1.23 0.71 3.53", "Si 3.45 1.60 1.03", "Si 0.33 -3.79 1.03", "C 3.41 -1.98 0.39", "C 3.41 -0.19 -2.14", "C 1.87 -2.86 -2.14", "Si 1.87 0.71 3.57", "Si 0.32 -1.98 3.57", "Si 0.30 -0.18 -4.09", "Si 3.39 -1.96 -1.50", "C -2.78 1.60 2.92", "C -2.79 3.43 0.39", "C -4.37 0.69 0.39"], "highest_saddle": ["Ru 0.00 0.00 0.00", "C 0.57 -0.87 -1.64", "C 0.54 1.75 0.90", "Si 0.65 -0.96 1.78", "Si 0.60 1.84 -0.93", "C -1.08 -1.61 1.03", "Si -1.19 -1.65 -0.97", "Si 2.08 -1.54 -0.87", "Si -2.47 1.18 -0.90", "C 2.20 -1.62 1.05", "Si -1.03 2.22 1.64", "C -2.51 1.20 1.00", "C -1.06 2.24 -1.62", "Si -2.55 -0.60 1.63", "C -2.61 -0.61 -1.57", "Si 2.13 2.18 1.63", "C 2.20 2.24 -1.61", "Si 0.54 -0.59 -3.46", "C 0.57 -0.61 3.57", "C -1.02 -3.36 -1.57", "Si -1.01 -3.34 1.65", "Si 3.61 1.21 -0.90", "C 3.61 1.19 1.00", "C 3.59 -0.58 -1.52", "Si 3.65 -0.59 1.64", "C -1.01 0.32 -4.05", "Si -1.01 2.12 -3.47", "Si -1.04 3.96 -0.91", "C 2.10 -3.31 -1.52", "C -1.00 2.10 3.52", "C -1.05 3.97 0.99", "Si -1.00 0.31 4.13", "Si 2.13 -3.35 1.65", "Si 0.56 -4.17 -0.90", "C 0.55 -4.17 1.01", "Si -2.55 -0.58 -3.45", "C -2.53 -0.59 3.51", "C -4.09 -1.47 0.99", "Si -4.12 -1.47 -0.91"]}, "warnings_in_any_run_including_those_set_aside": {"cutoff_below_recommended": "The cutoff of 420 eV is below the recommended 500 eV.", "changed_orbitals": "An atom's p, d or f electrons moved to other orbitals or atoms between two SCF runs.", "barrier_in_doubt": "The path is highest at an end point, so it has no barrier, to the accuracy of force_tolerance.", "neb_end_point": "The first end point is at least 0.042 eV higher than another geometry on the same side of the energy maximum, so the barrier from this end point is underestimated.", "neb_electronic_states": "The barrier may be based on energies from two different electronic states.", "lost_moment": "An atom or the cell lost its initial magnetic moment.", "changed_spin": "The magnetic moment of an atom or the cell changed by 0.2 Bohr magnetons between two SCF runs."}, "run_times": ["a first look at one charge, with several r²SCAN relaxations side by side, in our DFT code (97 atoms): 200 s on 16 vCPUs (AMD EPYC).", "a stretch of the search, which is many r²SCAN relaxations and elastic bands, in our DFT code, 12 runs (97 to 401 atoms): 1,120 to 6,761 s each on 16 vCPUs (AMD EPYC).", "r²SCAN single point, in our DFT code, 6 runs (97 atoms): 9 to 20 s each on 16 vCPUs (AMD EPYC).", "r²SCAN single point, at the higher cutoff and on the finer mesh, in our DFT code, 4 runs (401 atoms): 328 to 398 s each on 16 vCPUs (AMD EPYC).", "relaxations in r²SCAN and then in HSE06, in our DFT code, 3 runs (97 atoms): 55 to 69 s each on 16 vCPUs (AMD EPYC).", "elastic bands in r²SCAN and then in HSE06, with their ends' relaxations, in our DFT code (97 atoms): 436 s on 16 vCPUs (AMD EPYC).", "HSE06 single point, in our DFT code (97 atoms): 40 s on 16 vCPUs (AMD EPYC).", "r²SCAN single points that test a closed shell against spin-polarised states, in our DFT code (401 atoms): 847 s on 16 vCPUs (AMD EPYC).", "r²SCAN and HSE06 single points that test a closed shell against spin-polarised states, in our DFT code, 2 runs (97 atoms): 291 to 327 s each on 16 vCPUs (AMD EPYC)."]}